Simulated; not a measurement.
{"formula": "YMnW2O8", "space_group": "P1", "property": "magnetic ordering temperature, exchange couplings and magnons", "method": {"name": "r²SCAN linear response, with a classical Monte Carlo", "program": "The DFT code and UppASD 6.0.2"}, "notes": ["These values belong to the calculated collinear order, which may well not be the real one, and another order would have others.", "The spins are turned slightly, with all the electrons free to relax, and the energy is mapped on E = −Σ J e·e over pairs of unit vectors, so a positive J favours parallel spins.", "The response leaves out the U with which the crystal was relaxed.", "The model leaves out anisotropy, which can hold a collinear order against a small gain.", "The Curie–Weiss temperature is much rougher than an ordering temperature, and can have the wrong sign where couplings compete.", "A coupling's neighbours are the number of such pairs that an atom of its first site has, on average.", "An element's sites are numbered as they come in the structure.", "The values leave out spin–orbit coupling.", "The remaining notes are on the crystal's structure and ground state.", "The gap in r²SCAN+U may be too narrow, but a U on Mo or W can also open a gap in a crystal that is really a metal.", "The magnetic orders were compared without spin–orbit coupling, which is strong on W, and can change which is lowest.", "r²SCAN+U can choose the wrong magnetic order, or give one to a crystal that really has none."], "caution": "Some of these results are doubtful; see the notes after them.", "values": {"neel_temperature_K": null, "mean_field_temperature_K": null, "curie_weiss_temperature_K": -51, "model_keeps_the_order": false, "magnon_bandwidth_meV": null, "mean_spins_with_what_they_induce_μB": {"Mn": 4.86, "W1": 0.87}, "chief_couplings": [{"pair": "Mn–W1", "distance_Å": 3.27, "neighbours": 1, "spins": "opposed", "J_meV": -6.7}, {"pair": "Mn–W1", "distance_Å": 3.4, "neighbours": 1, "spins": "opposed", "J_meV": -24.6}, {"pair": "Mn–W1", "distance_Å": 3.49, "neighbours": 1, "spins": "opposed", "J_meV": -9.6}, {"pair": "Mn–W1", "distance_Å": 5.88, "neighbours": 1, "spins": "parallel", "J_meV": -1.2}, {"pair": "Mn–Mn", "distance_Å": 5.15, "neighbours": 2, "spins": "parallel", "J_meV": 1.0}, {"pair": "W1–W1", "distance_Å": 5.15, "neighbours": 2, "spins": "parallel", "J_meV": 0.8}]}, "structure": {"cell": {"a": 5.148, "b": 5.76, "c": 6.102, "alpha": 67.38, "beta": 65.44, "gamma": 87.18}, "sites": [["Y", "1a", 0, 0, 0], ["Mn", "1a", 0.5315, 0.6026, 0.9559], ["W", "1a", 0.2517, 0.6356, 0.5302], ["W", "1a", 0.784, 0.2951, 0.5034], ["O", "1a", 0.18, 0.4208, 0.3323], ["O", "1a", 0.2509, 0.904, 0.2599], ["O", "1a", 0.2579, 0.7501, 0.7867], ["O", "1a", 0.3818, 0.2985, 0.7214], ["O", "1a", 0.696, 0.6463, 0.3257], ["O", "1a", 0.7601, 0.1862, 0.2796], ["O", "1a", 0.7714, -0.0145, 0.759], ["O", "1a", 0.8632, 0.4446, 0.7592]], "relaxed_in": "r²SCAN+U (U = 1.7 eV on Mn and 3 eV on W)", "starting_structure": "a calculated one from the Alexandria database"}, "ground_state": {"method": "r²SCAN+U", "program": "dft", "energy_above_hull_meV_per_atom": 70, "magnetic_order": "antiferromagnetic", "kind_of_order_is_decided_in_this_method": false}, "notes_on_the_results": {"notes": ["In this calculation it is an insulator.", "All of one atom's couplings add up to: Mn +44.0, W1 +40.9 meV. In such a sum each counts as positive where it favours this order. The model fades them out between 7 and 14 Å, and each sum is of the faded ones, though the chief couplings are given whole. In the model, parallel spins lie 42 meV per spin above this order, with the structure held.", "Cooled in UppASD, the model ends in another collinear order, 1.1 meV per spin below this order. That gain is 5.1% of the cooled state's energy. In that state the Mn–W1 pairs at 5.88 Å that are parallel in this order have a mean cosine of −1.00, and the Mn–Mn pairs at 6.83 Å that are opposed in this order have a mean cosine of +1.00.", "In a classical Monte Carlo (UppASD) the cooled state orders at 77 K, against 173 K in mean field. Since that state isn't the collinear order that was calculated, neither of its temperatures is given as a value. In one direction its order has next to no stiffness, since its layers or chains are hardly coupled or since couplings cancel, and a lone layer or chain of such spins never quite orders. So the Monte Carlo's figure is only an estimate: the temperature at which the order spreads across the finite sample that was simulated, or across one of its layers. Whether and where the real crystal orders would depend on its anisotropy and on quantum fluctuations, which are left out.", "The response is on a k-mesh of 112 points, with a smearing of 0.05 eV.", "With the same couplings, quantum spins that all had one S would have mean-field and Curie–Weiss temperatures (S + 1)/S times as large as these classical ones. But the model's moments differ in size, and if the real spins do too, no such factor holds.", "For Cr, Mn, Fe and Ni, r²SCAN's couplings are usually too strong (judging by Alaei et al., arXiv:2504.15764). Classical spins order too low, which partly hides that in the temperature.", "The remaining notes are on the crystal's structure and ground state.", "The magnetic order is undecided, since the lowest states are too close to rank with confidence.", "The gap depends on the order: in r²SCAN+U and on the same k-points, another state, with a net moment of 4.0 μB per formula unit, has a gap that is 0.06 eV narrower."]}, "run_times": {"this_property": ["r²SCAN single point (24 atoms, 60 k-points, spin-polarised, light settings): 30 s on 16 vCPUs (Intel Xeon).", "r²SCAN single point with exchange couplings (24 atoms, 112 k-points, spin-polarised): 5.2 min on 16 vCPUs (Intel Xeon).", "UppASD, classical Heisenberg Monte Carlo temperature scan with the model's ground state (4 spins and 302 couplings per cell, supercells of some thousands of spins): 8.2 min on 2 vCPUs (AMD EPYC).", "Together these used 1.8 vCPU-hours."]}}